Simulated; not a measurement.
{"formula": "FeF2", "space_group": "P4_2/mnm", "property": "the elastic constants, and the bulk, shear and Young's moduli", "method": {"name": "small strains, starting from the crystal as relaxed in r²SCAN+D3", "program": "our DFT code", "run_in": "r²SCAN+D3", "as_run": ["Our DFT code strained the relaxed crystal, in r²SCAN+D3."], "in_general": "The cell is strained slightly along each independent direction, its atoms are relaxed, and the elastic constants are read from the stresses, in the ground state's own method and magnetic order. The moduli are Hill's means for a dense polycrystal at 0 K. They say how a perfect crystal gives at first, and nothing of when it yields or breaks. Our DFT code, VASP or ABINIT gives the forces and stresses, and our own scripts fit the constants to them. Outside our DFT code they also relax the atoms, and they correct VASP's stress for its cutoff."}, "notes": ["Our DFT code strained the relaxed crystal, in r²SCAN+D3."], "caution": "Some of these results are doubtful; see the notes after them.", "values": {"bulk_modulus_in_GPa": 114, "shear_modulus_in_GPa": 35, "Young's_modulus_in_GPa": 95}, "structure": {"cell": {"a": 4.637, "c": 3.322}, "sites": [["Fe", "2a", 0, 0, 0], ["F", "4f", 0.3007, 0.3007, 0]], "relaxed_in": "r²SCAN+D3", "starting_structure": "a measured one from the Crystallography Open Database"}, "notes_on_the_results": {"notes": ["Elastic constants in GPa (atoms relaxed under strains of about 1%, x along a and y in the plane of a and b): C₁₁ = 128, C₁₂ = 103, C₁₃ = 97.7, C₃₃ = 188, C₄₄ = 36.3, C₆₆ = 83.7.", "A polycrystal, by Hill's mean: bulk modulus 114 GPa, shear modulus 34.8 GPa, Young's modulus 94.8 GPa, Poisson's ratio 0.36. The crystal is so anisotropic that the mean is only a rough guide, since Reuss's and Voigt's bounds put the shear modulus between 28.6 and 41.0 GPa."], "on_the_method": {"caveats": ["D3's coefficients change steeply with this crystal's size, which may have given it a false cell, energy, modulus or magnetic order."]}}, "run_times": {"this_calculation": ["Our DFT code, r²SCAN+D3 relaxation in a fixed cell for the elastic constants, 2 runs (6 atoms, 250 k-points, spin-polarised, 5 steps): 25 to 37 s each on 16 vCPUs (AMD EPYC).", "Our DFT code, r²SCAN+D3 relaxation in a fixed cell for the elastic constants, 3 runs (6 atoms, 250 k-points, spin-polarised): from 14 s (1 step) to 29 s (4 steps) on 4 vCPUs (AMD EPYC), summing to 70 s.", "Together these used 21 vCPU-minutes."]}}